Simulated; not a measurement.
{"formula": "Tc2N", "space_group": "P6_3/mmc", "property": "electric field gradients and quadrupole couplings", "method": {"name": "r²SCAN", "program": "dft", "known_error": "In our tests on 74 crystals, 83 quadrupole couplings of various elements lay typically 10% from the measured ones, and within 25% four times in five, though small ones can be far off."}, "notes": ["The gradients are for atoms at rest. Vzz is the tensor's principal value of largest size. A coupling is the size of eQVzz/h, for the isotope's tabulated quadrupole moment Q (Stone, IAEA, INDC(NDS)-0833, 2021)."], "caution": "Some of these results are doubtful; see the notes after them.", "values": {"sites": {"Tc": {"Vzz_1e21_V_per_m2": -2.06, "asymmetry": 0.0, "isotope": "99Tc", "quadrupole_coupling_size_MHz": 6.41, "highest_NQR_line_MHz": 1.07}, "N": {"Vzz_1e21_V_per_m2": 1.17, "asymmetry": 0.0, "Vzz_axis": "along c", "isotope": "14N", "quadrupole_coupling_size_MHz": 0.579, "highest_NQR_line_MHz": 0.434}}}, "structure": {"cell": {"a": 2.82, "c": 9.696}, "sites": [["Tc", "4f", "1/3", "2/3", 0.6075], ["N", "2c", "1/3", "2/3", 0.25]], "relaxed_in": "r²SCAN", "starting_structure": "a calculated one from the Materials Project"}, "ground_state": {"method": "r²SCAN", "program": "dft", "energy_above_hull_meV_per_atom": 0, "magnetic_order": "none"}, "notes_on_the_results": {"notes": ["By Löwdin's projections, N's p orbital along the axis of Vzz holds 1.36 electrons, and the two across it 1.39 each on average. These counts move charge from anions to cations, so they compare only between sites with like neighbours, and to about 0.03 electron. In our tests an imbalance of under 0.2 electron followed the gradient poorly.", "At Tc, a coarser mesh of k-points may change the gradient by up to a quarter, or by 0.04 × 10²¹ V/m² where it is small."]}, "run_times": {"this_property": ["r²SCAN single point with electric field gradients, 2 runs (6 atoms): 18 s (7,569 k-points) and 18 s (3,388 k-points) on 4 vCPUs (Intel Xeon).", "r²SCAN single point (6 atoms, 1,620 k-points): 13 s on 4 vCPUs (Intel Xeon).", "Together these used 3.3 vCPU-minutes."]}}